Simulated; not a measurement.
{"formula": "Sc6AgIn3", "space_group": "P2_1/m", "property": "magnetic ground state among collinear orders", "method": {"name": "r²SCAN", "program": "dft", "known_error": "On metals with no moment on V to Ni or in an f shell in our tests, it told rightly whether a magnet has a net moment or is an antiferromagnet in 4 of 7, gave moments to 7 of 18 that have no magnetic order, and made weak magnets' moments several times too large. Its competing phases and elements may have used any of our builds. Put on one zero, their energies agreed within 0.13 meV per atom in nine of ten, but about one magnetic run in fifty ended in another state."}, "notes": ["The moments are spins alone, and a site's is that within a sphere whose radius is about 0.4 of its atom's shortest bond.", "A label such as Sc1 counts that element's sites, in the structure's order.", "r²SCAN can give a metal moments that are too large, or that the real one lacks, and can choose the wrong order."], "caution": "Some of these results are doubtful; see the notes after them.", "values": {"magnetic_order": "antiferromagnetic", "kind_of_order_is_decided_in_this_method": true, "net_moment_μB_per_formula_unit": 0.0, "site_moments_μB": {"Sc1": [0.36, -0.36], "Sc3": [0.5, -0.5], "Sc4": [0.23, -0.23], "Sc5": [0.16, -0.16], "Sc6": [0.17, -0.17], "In2": [0.06, -0.06]}, "list_of_orders": [{"order": "the ground state's order (spins opposed in none of the Sc3–Sc4 pairs at 3.12 Å, none of the Sc1–Sc1 pairs at 3.32 Å, all of the Sc5–Sc5 pairs at 4.95 Å, none of the Sc1–Sc3 pairs at 5.65 Å and all of the Sc4–Sc5 pairs at 5.90 Å)", "energy_meV_per_magnetic_atom": -6.1}, {"order": "parallel spins", "energy_meV_per_magnetic_atom": 0}, {"order": "spins opposed in none of the Sc3–Sc4 pairs at 3.12 Å, all of the Sc1–Sc1 pairs at 3.32 Å and all of the Sc1–Sc3 pairs at 5.65 Å (0.2 to 0.5 μB on only 3/4 of the Sc)", "energy_meV_per_magnetic_atom": 2.7}]}, "structure": {"cell": {"a": 8.614, "b": 5.04, "c": 10.896, "beta": 108.88}, "sites": [["Sc", "2e", 0.0441, 0.25, 0.4181], ["Sc", "2e", 0.2639, 0.25, 0.0074], ["Sc", "2e", 0.3601, 0.25, 0.3295], ["Sc", "2e", 0.4132, 0.25, 0.6262], ["Sc", "2e", 0.6516, 0.25, 0.1979], ["Sc", "2e", 0.8299, 0.25, 0.8253], ["Ag", "2e", 0.5433, 0.25, 0.8946], ["In", "2e", 0.1242, 0.25, 0.717], ["In", "2e", 0.7225, 0.25, 0.5253], ["In", "2e", 0.9714, 0.25, 0.1198]], "relaxed_in": "r²SCAN", "starting_structure": "a calculated one from the Alexandria database"}, "ground_state": {"method": "r²SCAN", "program": "dft", "energy_above_hull_meV_per_atom": 66}, "notes_on_the_results": {"notes": ["By their coarse meshes of k-points, the list's energies can be several meV off.", "Spins are parallel out to 7.88 Å, and opposed in all of the Sc1–Sc3 pairs at 8.15 Å and in all of the Sc3–Sc3 pairs at 8.22 Å. That leaves out the Sc atoms with smaller moments.", "This is the lowest state found from 41 collinear starts. The list's distances and energies, per magnetic atom, are from rougher runs with fewer k-points, on the structure relaxed from parallel spins. With the full k-points, and relaxed only where that promised a gain, this state lies 5.7 meV per magnetic atom below parallel spins. Relaxing this order promised next to no gain, so its structure is the one to which the parallel start relaxed. The list leaves out further states, from +9.9 up. The atoms that count as magnetic here are 1/3 of the Sc."]}}